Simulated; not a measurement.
{"formula": "LiAl3", "space_group": "Pm-3m", "property": "the elastic constants, and the bulk, shear and Young's moduli", "method": {"name": "small strains, starting from the crystal as relaxed in revPBE+D3", "program": "our DFT code", "run_in": "revPBE+D3", "as_run": ["Our DFT code strained the relaxed crystal, in revPBE+D3."], "in_general": "The cell is strained slightly along each independent direction, its atoms are relaxed, and the elastic constants are read from the stresses, in the ground state's own method and magnetic order. The moduli are Hill's means for a dense polycrystal at 0 K. They say how a perfect crystal gives at first, and nothing of when it yields or breaks. Our DFT code, VASP or ABINIT gives the forces and stresses, and our own scripts fit the constants to them. Outside our DFT code they also relax the atoms, and they correct VASP's stress for its cutoff."}, "notes": ["Our DFT code strained the relaxed crystal, in revPBE+D3."], "structure": {"cell": {"a": 3.929}, "sites": [["Li", "1a", 0, 0, 0], ["Al", "3c", 0, 0.5, 0.5]], "relaxed_in": "revPBE+D3", "starting_structure": "a calculated one from the Materials Project"}, "values": {"bulk_modulus_in_GPa": 76, "shear_modulus_in_GPa": 55, "Young's_modulus_in_GPa": 133}, "notes_on_the_results": {"notes": ["Elastic constants in GPa (atoms relaxed under strains of about 2%): C₁₁ = 155, C₁₂ = 35.7, C₄₄ = 51.8.", "A polycrystal, by Hill's mean: bulk modulus 75.6 GPa, shear modulus 54.9 GPa, Young's modulus 133 GPa, Poisson's ratio 0.21."]}, "run_times": {"this_calculation": ["Our DFT code, revPBE+D3 relaxation in a fixed cell for the elastic constants, 2 runs (4 atoms, 19×19×19 k-mesh, 1 step): 6 to 7 s each on 16 vCPUs (Intel Xeon)."]}}